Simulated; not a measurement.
{"formula": "Mg3Pd2In4", "space_group": "C2/m", "property": "orbital make-up of the electronic states", "method": {"name": "r²SCAN, with Löwdin's projections of the states", "program": "our DFT code", "known_error": "In our tests on 61 crystals, our DFT code and VASP agreed within 0.05 eV on a centre and 1 point on a share nine times in ten, but another choice of orbitals often changes a share by 10 to 60% of itself, and typically moves a centre by 0.1 eV, or by 0.3 for an early metal's d and 0.7 for a metal's p."}, "notes": ["Our DFT code projects the states on free atoms' orbitals, made orthogonal by Löwdin's method, and our own script averages over energy, so counts and shares are approximate.", "A shell's centre is the mean energy of the middle 80% of its filled states, over all its element's atoms, and its marks are the means around their 10% and 90% points. Its count includes its share of the bonds, so a formally empty shell has one too.", "Energies are from the Fermi level, and states are counted down to −12 eV, or −17 for In 5s and In 5p. A shell may have gaps between its marks, so its centre is a mean and needn't be a level. Weight in a distant band can pull a mark far out, and the centre too.", "Densities of states are of both spins, and are converged to about 5%, except beside narrow peaks and in dips. Those at the Fermi level are averaged over about 0.1 eV, so beside a steep edge they take in its tail.", "The rest of the states lies in shells that aren't named, such as most elements' outer s, or in no orbital, as between the atoms. Most metals' empty p shells aren't projected on, so their neighbours' counts and shares take in part of that weight.", "These states are calculated without spin–orbit coupling, which would split In 5p."], "structure": {"cell": {"a": 13.83, "b": 4.421, "c": 7.094, "beta": 118.46}, "sites": [["Mg", "2a", 0, 0, 0], ["Mg", "4i", 0.1102, 0, 0.7209], ["Pd", "4i", 0.3691, 0, 0.0022], ["In", "4i", 0.2397, 0, 0.2266], ["In", "4i", 0.42, 0, 0.6594]], "relaxed_in": "r²SCAN", "starting_structure": "a calculated one from the Alexandria database"}, "values": {"filled_shells": {"Pd 4d": {"electrons_per_atom": 9.4, "centre_eV": -3.42, "lower_mark_eV": -4.6, "upper_mark_eV": -2.2}, "In 5s": {"electrons_per_atom": 1.3, "centre_eV": -5.64, "lower_mark_eV": -8.1, "upper_mark_eV": -1.4}, "In 5p": {"electrons_per_atom": 2.4, "centre_eV": -2.84, "lower_mark_eV": -6.5, "upper_mark_eV": -0.5}}, "states_at_the_fermi_level_per_eV_per_atom": 0.33, "mean_states_per_eV_per_atom_in_ranges_from_the_fermi_level": {"−1.5 to 0 eV": 0.39, "−0.3 to 0 eV": 0.35, "0 to 0.3 eV": 0.35, "0 to 1.5 eV": 0.32}, "shares_at_the_fermi_level_percent": {"In 5p": 64, "In 5s": 10, "Pd 4d": 9, "the rest": 17}, "states_at_the_fermi_level_per_eV_per_atom_of_its_element": {"Pd 4d": 0.14, "In 5s": 0.072, "In 5p": 0.48}}, "ground_state": {"method": "r²SCAN", "program": "our DFT code", "energy_above_hull_meV_per_atom": 61, "magnetic_order": "none"}, "notes_on_the_results": {"notes": ["Within 1.5 eV of the Fermi level the density of states, per eV and atom and averaged over about 0.1 eV, is highest (0.44) at −1.20 eV. Within 1.5 eV of the Fermi level it is lowest (0.27) at +0.55 eV."]}, "run_times": {"this_property": ["Our DFT code, r²SCAN single point with density of states (9 atoms, 486 k-points, 2,816-point k-mesh for the density of states): 82 s on 16 vCPUs (Intel Xeon)."]}}